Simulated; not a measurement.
{"formula": "Cu6InO8", "space_group": "Fm-3m", "property": "vacancy", "of": {"defect": "O vacancy", "charge": 0}, "method": {"name": "r²SCAN supercell, relaxed in a fixed cell", "program": "dft", "known_error": "In 25 pure metals the vacancy's energy was 0.3 eV from the measured one on average and up to 1.1 eV off, and O's in twelve oxides 0.8 eV and up to 1.9; no alloy or metallic compound was checked, and of magnetic compounds only two oxides, whose O vacancies were 0.3 and 0.9 eV too high."}, "notes": ["It is in a ferrimagnetic supercell of 90 atoms that repeats every 11.2 Å.", "In the compound the chemical potential of O is at most its element's, and wherever it is lower, the vacancy costs less by as much.", "The remaining notes are on the crystal's structure and ground state.", "Without a U, r²SCAN can turn an insulating oxide or halide with moments into a metal.", "r²SCAN can give a metal moments that are too large, or that the real one lacks, and can choose the wrong order."], "caution": "The crystal's structure or ground state is in some doubt; see the notes after the results.", "values": {"formation_energy_with_its_atom_put_in_its_element_eV": 2.42, "the_same_with_no_atom_moved_eV": 3.01, "element_as": "O₂ molecules", "change_of_net_moment_muB": -1.3}, "structure": {"cell": {"a": 9.143}, "sites": [["Cu", "24d", 0, 0.25, 0.25], ["In", "4a", 0, 0, 0], ["O", "32f", 0.1425, 0.1425, 0.1425]], "relaxed_in": "r²SCAN", "starting_structure": "a calculated one from the Materials Project"}, "ground_state": {"method": "r²SCAN", "program": "dft", "energy_above_hull_meV_per_atom": 15, "magnetic_order": "ferrimagnetic"}, "notes_on_the_results": {"notes": ["A magnetic order or a slight distortion makes its O atoms unlike, and this is the cheapest that was calculated.", "Relaxing moves the nearest atoms: 3 Cu by 0.01 Å inwards; 1 In by 0.15 Å outwards.", "A learned potential (PET-OMat) gave DFT its first guesses, and found no other low minimum by pushing the atoms around this vacancy. Also relaxed: another O, 0.03 eV higher (its largest move is O's 0.20 Å); a third O, 0.04 eV higher (its largest move is O's 0.19 Å).", "The remaining notes are on the crystal's structure and ground state.", "In its magnetic order, a distortion strains the crystal by up to 0.2% and shifts atoms by up to 0.03 Å, which is averaged out in the structure that is given."]}, "run_times": {"this_property": ["The learned potential PET-OMat, relaxations of a supercell with a vacancy (89 atoms, 3 defect positions): 61 s on 16 vCPUs (AMD EPYC).", "r²SCAN relaxation in a fixed cell, 4 runs (16 k-points, spin-polarised, 5 steps): from 2.4 min (90 atoms) to 4.0 min (89 atoms) on 16 vCPUs (AMD EPYC), summing to 12 min.", "r²SCAN single point, 2 runs (15 atoms, spin-polarised): 26 s (96 k-points) and 83 s (810 k-points) on 4 vCPUs (Intel Xeon 6975P-C).", "r²SCAN single point, 6 runs (89 atoms, spin-polarised): from 82 s (16 k-points) to 18 min (135 k-points) on 16 vCPUs (AMD EPYC), summing to 50 min.", "Together these used 17 vCPU-hours.", "Its runs, timed or not, include those on the perfect crystal, but not any shared ones behind its element's energy."]}}